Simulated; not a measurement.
{"formula": "Ca2FeIr3Si4", "space_group": "P-4m2", "property": "magnetic ground state among collinear orders", "method": {"name": "r²SCAN", "program": "dft", "known_error": "On metals of V to Ni other than oxides and halides in our tests, it told rightly whether a magnet has a net moment or is an antiferromagnet in 82 of 96, made strong magnets' net moments 14% too large on average, and gave moments to 13 of 22 that have no magnetic order. Its competing phases and elements may have used any of our builds. Put on one zero, their energies agreed within 0.13 meV per atom in nine of ten, but about one magnetic run in fifty ended in another state."}, "notes": ["The moments are spins alone, and a site's is that within a sphere whose radius is about 0.4 of its atom's shortest bond.", "A label such as Ir2 counts that element's sites, in the structure's order.", "The values with spin–orbit coupling rest on a further run, with no atom moved and the spins started along c. All the others leave it out.", "r²SCAN puts the magnetic metals Cr, Fe and Co too low in energy beside many of their compounds, so one that has been made can seem unstable, most of all where that element is among its competing phases.", "Plain r²SCAN's moments in the antiferromagnetic metals that we tested were about right where the measured ones are large, but 1 to 2 μB too high where those are about 2 μB or less. Plain r²SCAN also gives moments, small or large, to many metals that have no magnetic order."], "caution": "Some of these results are doubtful; see the notes after them.", "values": {"magnetic_order": "antiferromagnetic", "kind_of_order_is_decided_in_this_method": true, "net_moment_μB_per_formula_unit": 0.0, "site_moments_μB": {"Fe": [2.07, -2.07], "Ir2": [0.04, -0.04, 0.0], "Si3": [0.06, -0.06, 0.0]}, "with_spin_orbit": {"sizes_of_spin_moments_μB": {"Fe": 2.07}}, "without_it_on_the_same_k_points": {"sizes_of_spin_moments_μB": {"Fe": 2.07}}, "list_of_orders": [{"order": "the ground state's order (spins opposed in half of the Fe–Fe pairs at 4.08 Å and none at 9.97 Å)", "energy_meV_per_magnetic_atom": -76}, {"order": "spins opposed in half of the Fe–Fe pairs at 4.08 Å and all at 9.97 Å", "energy_meV_per_magnetic_atom": -50}, {"order": "spins opposed in all of the Fe–Fe pairs at 4.08 Å and all at 9.97 Å", "energy_meV_per_magnetic_atom": -17.8}, {"order": "spins opposed in none of the Fe–Fe pairs at 4.08 Å and all at 9.97 Å", "energy_meV_per_magnetic_atom": -6.6}, {"order": "parallel spins", "energy_meV_per_magnetic_atom": 0}]}, "structure": {"cell": {"a": 4.076, "c": 9.97}, "sites": [["Ca", "2g", 0, 0.5, 0.2486], ["Fe", "1a", 0, 0, 0], ["Ir", "1b", 0.5, 0.5, 0], ["Ir", "2g", 0, 0.5, 0.6285], ["Si", "1c", 0.5, 0.5, 0.5], ["Si", "1d", 0, 0, 0.5], ["Si", "2g", 0, 0.5, 0.8756]], "relaxed_in": "r²SCAN", "starting_structure": "a calculated one from the Alexandria database"}, "ground_state": {"method": "r²SCAN", "program": "dft", "energy_above_hull_meV_per_atom": 81}, "notes_on_the_results": {"notes": ["By their coarse meshes of k-points, the list's energies can be several meV off.", "Spins are opposed in half of the Fe–Fe pairs at 4.08 Å and in all at 5.76 Å. The spins form alternating (100) layers, 4.1 Å apart.", "This is the lowest state found from 17 collinear starts. The list's distances and energies, per Fe, are from rougher runs with fewer k-points, on one structure close to the final one. With the two compared states relaxed and with the full k-points, this state lies 70 meV per Fe below parallel spins.", "In its magnetic order, a distortion strains the crystal by up to 0.6% and shifts atoms by up to 0.02 Å, which is averaged out in the structure that is given."]}}